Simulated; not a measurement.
{"formula": "FeTe", "space_group": "P4/nmm", "property": "relaxed structure and ground state", "method": {"name": "PBEsol", "program": "dft", "in_general": "The crystal is relaxed with density functional theory in a plane-wave PAW code, using PBEsol, a GGA functional, with spin. DFT starts from a learned potential's guess (PET-MAD or PET-OMat) where that lies near the starting structure, and from the starting structure too where the guess goes far. A few collinear magnetic orders are tried wherever a moment survives, and the relaxation keeps the starting symmetry unless such an order lowers it. All this is at 0 K, for perfectly ordered crystals, without zero-point energy, spin–orbit coupling, a Hubbard U or long-range dispersion forces.", "caveats": ["The ground state's runs didn't search the filling of the open d or f shell, so a state of lower energy, perhaps with a gap, may have been missed.", "Real crystals have extra Fe between the layers, as in Fe₁.₀₅Te. It is left out here."]}, "values": {"volume_Å3_per_atom": 20.47, "density_g_per_cm3": 7.44, "formation_energy_eV_per_atom": -0.032, "band_gap_eV": 0.0, "magnetic_order": "ferromagnetic", "net_spin_moment_μB_per_formula_unit": 1.91, "largest_atomic_spin_moment_μB": 1.92}, "structure": {"origin_choice": 2, "cell": {"a": 3.584, "c": 6.374}, "sites": [["Fe", "2a", 0.75, 0.25, 0], ["Te", "2c", 0.25, 0.25, 0.2837]], "relaxed_in": "PBEsol", "starting_structure": "a calculated one from the Materials Project", "before_relaxation": {"space_group": "P4/nmm", "origin_choice": 2, "cell": {"a": 3.656, "c": 6.515}, "sites": [["Fe", "2a", 0.75, 0.25, 0], ["Te", "2c", 0.25, 0.25, 0.2797]]}}, "notes_on_the_results": {"notes": ["Relaxed FeTe: space group P4/nmm, 4 atoms in the primitive cell, 20.47 Å³ per atom, 7.44 g/cm³", "Neighbours: Fe has 4 Fe at 2.53 Å and 4 Te at 2.55 Å. Te has 4 Fe at 2.55 Å.", "The strongest bonds, judged by their lengths, form layers, and the shortest contact between those is Te–Te at 3.74 Å.", "Formation energy: −0.032 eV per atom, from hcp Fe (space group P6_3/mmc, antiferromagnetic in PBEsol, unlike the real metal; PBEsol puts this form 37 meV per atom lower than bcc Fe) and trigonal Te (space group P3_121).", "Magnetism: ferromagnetic, with a net moment of 1.91 μB per formula unit (μ₀M = 0.544 T). The moments within atomic spheres, whose radii are about 0.4 of each atom's shortest bond and so grow with it, are Fe 1.92, Te −0.04 μB.", "This is the lowest state found from 17 collinear starts. On the structure relaxed from parallel spins, rougher runs with fewer k-points give the states these energies in meV per Fe, by the share of Fe–Fe pairs that are opposed: parallel, 0; none at 2.53 Å, none at 3.58 Å and half at 6.41 Å, +13.0; none at 2.53 Å, none at 3.58 Å and all at 6.41 Å, +28; half at 2.53 Å, half at 3.58 Å and all at 6.41 Å, +44; all at 2.53 Å, none at 3.58 Å and all at 6.41 Å, +186. With each relaxed and with the full k-points, the best other state of short period (half at 2.53 Å, all at 3.58 Å and all at 6.41 Å) lies 18.1 meV per Fe higher. An order that turns over less often, as with two layers up and two down, or unevenly, as with one spin in four, lies closer to parallel spins, at +13.0 meV per Fe in the rougher runs, but isn't counted as the best other state. The list leaves out further states, from +50 up.", "Band gap (PBEsol): none, so it is a metal. The density of states at the Fermi level, averaged over about 0.1 eV, is 0.65 per eV per atom. Its spin polarisation is 24%, in favour of the majority spin."]}, "run_times": {"this_calculation": ["PBEsol single point, 25 runs: from 3 s (4 atoms, 100 k-points, spin-polarised) to 15 s (8 atoms, 250 k-points, spin-polarised, light settings) on 4 vCPUs (AMD EPYC), summing to 3.0 min.", "PBEsol relaxation, 3 runs (4 atoms): from 8 s (486 k-points, 9 steps) to 9 s (486 k-points, spin-polarised, 6 steps) on 4 vCPUs (AMD EPYC), summing to 26 s.", "PBEsol relaxation, 5 runs (spin-polarised): from 8 s (4 atoms, 2,700 k-points, 6 steps) to 24 s (8 atoms, 504 k-points, 6 steps) on 16 vCPUs (AMD EPYC), summing to 64 s.", "PBEsol single point with band energies (4 atoms, 2,700 k-points, bands at 242 k-points, spin-polarised): 14 s on 4 vCPUs (AMD EPYC).", "Together these used 32 vCPU-minutes."]}}